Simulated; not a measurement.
{"formula": "BaCu2Si3", "space_group": "Cmcm", "property": "orbital make-up of the electronic states", "method": {"name": "r²SCAN, with Löwdin's projections of the states", "program": "our DFT code", "known_error": "In our tests on 61 crystals, our DFT code and VASP agreed within 0.05 eV on a centre and 1 point on a share nine times in ten, but another choice of orbitals often changes a share by 10 to 60% of itself, and typically moves a centre by 0.1 eV, or by 0.3 for an early metal's d and 0.7 for a metal's p."}, "notes": ["Our DFT code projects the states on free atoms' orbitals, made orthogonal by Löwdin's method, and our own script averages over energy, so counts and shares are approximate.", "A shell's centre is the mean energy of the middle 80% of its filled states, over all its element's atoms, and its marks are the means around their 10% and 90% points. Its count includes its share of the bonds, so a formally empty shell has one too.", "Energies are from the Fermi level, and states are counted down to −12 eV, or −17 for Ba 5p and Si 3p. A shell may have gaps between its marks, so its centre is a mean and needn't be a level. Weight in a distant band can pull a mark far out, and the centre too.", "Densities of states are of both spins, and are converged to about 5%, except beside narrow peaks and in dips. Those at the Fermi level are averaged over about 0.1 eV, so beside a steep edge they take in its tail.", "The rest of the states lies in shells that aren't named, such as most elements' outer s, or in no orbital, as between the atoms. Most metals' empty p shells aren't projected on, so their neighbours' counts and shares take in part of that weight.", "The empty d shell of Ba is projected on for the shares, and not for the counts.", "The d shell of Ba is wide enough to take in part of the neighbours' states, so its weight at the Fermi level can be too high.", "These states are calculated without spin–orbit coupling, which would split Ba 5p."], "values": {"filled_shells": {"Ba 5p": {"electrons_per_atom": 6.0, "centre_eV": -12.86, "lower_mark_eV": -13.2, "upper_mark_eV": -10.6}, "Cu 3d": {"electrons_per_atom": 9.7, "centre_eV": -3.22, "lower_mark_eV": -4.1, "upper_mark_eV": -2.2}, "Si 3p": {"electrons_per_atom": 3.2, "centre_eV": -2.85, "lower_mark_eV": -7.7, "upper_mark_eV": -0.5}}, "states_at_the_fermi_level_per_eV_per_atom": 0.36, "mean_states_per_eV_per_atom_in_ranges_from_the_fermi_level": {"−1.5 to 0 eV": 0.56, "−0.3 to 0 eV": 0.45, "0 to 0.3 eV": 0.25, "0 to 1.5 eV": 0.21}, "shares_at_the_fermi_level_percent": {"Si 3p": 62, "Cu 3d": 13, "Ba 5d": 12, "the rest": 13}, "states_at_the_fermi_level_per_eV_per_atom_of_its_element": {"Ba 5d": 0.26, "Cu 3d": 0.14, "Si 3p": 0.44}}, "structure": {"cell": {"a": 7.691, "b": 9.656, "c": 6.142}, "sites": [["Ba", "4c", 0, 0.1976, 0.25], ["Cu", "8e", 0.3371, 0, 0], ["Si", "4c", 0, 0.6527, 0.25], ["Si", "8g", 0.1491, 0.8842, 0.25]], "relaxed_in": "r²SCAN", "starting_structure": "a calculated one from the Alexandria database"}, "ground_state": {"method": "r²SCAN", "program": "our DFT code", "energy_above_hull_meV_per_atom": 82, "magnetic_order": "none"}, "notes_on_the_results": {"notes": ["Within 1.5 eV of the Fermi level the density of states, per eV and atom and averaged over about 0.1 eV, is highest (0.73) at −1.40 eV. Within 1.5 eV of the Fermi level it is lowest (0.14) at +0.90 eV."]}, "run_times": {"this_property": ["Our DFT code, r²SCAN single point with density of states, 2 runs (12 atoms, 6×6×6 k-mesh, 11×11×11 k-mesh for the density of states): 25 to 32 s each on 16 vCPUs (AMD EPYC).", "Of these, the runs added for the analysis of the shells (methods run: r²SCAN) used 6.7 vCPU-minutes.", "Of these, the runs added for the analysis of the Fermi level (methods run: r²SCAN) used 8.5 vCPU-minutes.", "A calculation may also rest on runs that weren't added for it."]}}